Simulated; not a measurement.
{"formula": "C6H8CuIN2", "space_group": "P2_1/c", "property": "band gap under pressure", "method": {"name": "r²SCAN+rVV10, from cells of slightly less and more volume with the shape and atoms relaxed, at 0 K", "program": "dft", "known_error": "In our tests of r²SCAN on nine mostly stiff crystals without moments, the gap's dE/d ln V was on average 1.0 eV from the measured one and its dE/dP 7 meV per GPa, though a soft crystal's error per GPa can be many times that."}, "notes": ["Its molecules, chains or layers are only weakly bound to one another, so the modulus, and any slope per GPa, is rough.", "The slopes leave out spin–orbit coupling, which can change them.", "The remaining notes are on the crystal's structure and ground state.", "r²SCAN binds monovalent Cu in halides too weakly against divalent Cu and the metal, by 0.3 to 0.5 eV for each Cu atom in our tests against measurement. So it makes the real CuCl, CuBr and CuI unstable, and halides with less Cu too stable.", "r²SCAN+rVV10 puts Cu's and Ag's filled d levels too high, so such a compound's gap is typically 0.6 to 1.1 eV too narrow, and can close."], "caution": "Some of these results are doubtful; see the notes after them.", "values": {"gap_slope_with_pressure_meV_per_GPa": -71.8, "gap_slope_with_log_volume_eV": 1.19, "least_direct_gap_slope_with_log_volume_eV": 0.87, "hydrostatic_bulk_modulus_GPa": 16.6}, "structure": {"cell": {"a": 8.268, "b": 13.621, "c": 7.013, "beta": 99.2}, "sites": [["N", "4e", 0.1345, 0.0817, 0.1578], ["N", "4e", 0.2674, 0.5771, 0.3254], ["H", "4e", 0.116, 0.1549, 0.1315], ["H", "4e", 0.1263, 0.0495, 0.025], ["H", "4e", 0.168, 0.6552, 0.5325], ["H", "4e", 0.3082, 0.5114, 0.8102], ["H", "4e", 0.3134, 0.1873, 0.9475], ["H", "4e", 0.304, 0.1082, 0.4024], ["H", "4e", 0.3916, 0.5026, 0.1388], ["H", "4e", 0.4306, 0.7269, 0.6856], ["Cu", "4e", 0.0475, 0.5374, 0.1821], ["C", "4e", 0.2799, 0.6387, 0.477], ["C", "4e", 0.2982, 0.0661, 0.2682], ["C", "4e", 0.4054, 0.5548, 0.2572], ["C", "4e", 0.4306, 0.1569, 0.0129], ["C", "4e", 0.4279, 0.6789, 0.562], ["C", "4e", 0.4414, 0.0934, 0.1703], ["I", "4e", 0.0161, 0.1504, 0.6257]], "relaxed_in": "r²SCAN+rVV10", "starting_structure": "a measured one from the Crystallography Open Database"}, "ground_state": {"method": "r²SCAN+rVV10", "program": "dft", "energy_above_hull_meV_per_atom": 173, "band_gap_eV": 1.68, "band_gap_with_spin_orbit_eV": 1.65, "magnetic_order": "none"}, "notes_on_the_results": {"notes": ["With 2% less and more volume (steps of 0.02 in ln V), and the shape and atoms relaxed, the pressure changes by +0.36 and −0.31 GPa, which is a bulk modulus of 16.6 GPa. Each 1% of volume changes a by 0.06%, b by 0.54% and c by 0.40%, and the angles too.", "The r²SCAN+rVV10 gap changes by −25 meV when squeezed and by +23 meV when stretched, so dE/d ln V is 1.19 eV and dE/dP is −71.8 meV per GPa.", "The least direct gap changes by −18 meV when squeezed and by +17 meV when stretched, so its dE/d ln V is 0.87 eV and its dE/dP is −52.1 meV per GPa.", "A slope of under 1 eV in the volume is within the method's error, so even its sign is unsure.", "The remaining notes are on the crystal's structure and ground state.", "Its volume ends 6% smaller than in the measured structure from which it began. The calculation leaves out thermal and zero-point expansion."]}, "run_times": {"this_property": ["r²SCAN+rVV10 relaxation in a fixed cell, 7 runs (72 atoms, 60 k-points): from 30 s (1 step) to 3.9 min (9 steps) on 16 vCPUs (Intel Xeon), summing to 15 min.", "r²SCAN+rVV10 single point with band energies, 3 runs (72 atoms): from 44 s (20 k-points, bands at 42 k-points) to 55 s (12 k-points, bands at 42 k-points) on 16 vCPUs (Intel Xeon), summing to 2.5 min.", "Together these used 4.7 vCPU-hours."]}}